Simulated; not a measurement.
{"formula": "RbKIn2Te4", "space_group": "I422", "property": "band gap", "method": {"name": "HSE06, without phonons or spin–orbit coupling, but for the values that name the coupling", "program": "dft", "known_error": "In our tests on 150 semiconductors to which it gave 1 to 4 eV, HSE06 missed the measured gap by 0.3 eV on average, and was up to about 1 eV too narrow in ionic ones."}, "notes": ["HSE06's band edges were sought on its k-mesh, at points where the ground state's bands lie at or near their edges, and where its own levels pointed to a narrower gap. So a place that symmetry doesn't fix is usually taken from those bands, and is only rough.", "The change that spin–orbit coupling makes to the gap is from HSE06 made self-consistent with it.", "In our tests on 16 gaps under 4 eV, HSE06 with the coupling was 0.2 eV narrower than measured on average, and it can be 1 eV narrower in an ionic crystal.", "Coordinates of k are in the reciprocal axes of the conventional cell."], "structure": {"cell": {"a": 8.717, "c": 7.362}, "sites": [["Rb", "2a", 0, 0, 0], ["K", "2b", 0, 0, 0.5], ["In", "4c", 0, 0.5, 0], ["Te", "8j", 0.1741, 0.6741, 0.25]], "relaxed_in": "r²SCAN+rVV10", "starting_structure": "a calculated one from the Open Quantum Materials Database"}, "values": {"band_gap_eV": 1.79, "gap_type": "indirect", "valence_top_at": "near k = (0.21, 0.21, 0)", "conduction_bottom_at": "zone-boundary point k = (1, 0, 0)", "least_direct_gap_eV": 2.08, "least_direct_gap_at": "zone-boundary point k = (1, 0, 0)", "band_gap_with_spin_orbit_eV": 1.58, "least_direct_gap_with_spin_orbit_eV": 2.06}, "ground_state": {"method": "r²SCAN+rVV10", "program": "dft", "energy_above_hull_meV_per_atom": 2, "band_gap_eV": 1.37, "band_gap_with_spin_orbit_eV": 1.19, "magnetic_order": "none"}, "run_times": {"this_property": ["HSE06 single point with band energies, 2 runs (8 atoms): 13 s (45 k-points, bands at 6 k-points) and 13 s (3×3×3 k-mesh, bands at 2 k-points) on 16 vCPUs (AMD EPYC).", "HSE06+SOC single point with band energies (8 atoms, 3×3×3 k-mesh, bands at 2 k-points): 84 s on 16 vCPUs (AMD EPYC).", "Together these used 29 vCPU-minutes."]}}